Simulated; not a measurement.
{"series": "Loss of CO from In(CO)Z3 as a neutral molecule, in the gas", "what_changes": "the ligand Z, which stays", "about": "These values are gathered from the members' own records, and the series may have further members that aren't given here. A pair of members is compared in the methods that have both. The methods disagree on it if two put it in opposite orders, each by more than any stated margin, and it's otherwise too close to tell if one is within that margin. Signs are counted likewise. A percentage is null where the mean size is within the margin. Agreement between methods doesn't show that they're right.", "quantities": [{"quantity": "the reaction's enthalpy at 298 K, in kJ/mol", "methods_and_checks": ["Single points, in Gaussian bases, on PBE0-D3(BJ) structures, with shared vibrational and spin–orbit terms. CCSD(T) is in a triple-zeta basis, with MP2's correction to quadruple zeta. A member may never have been made. The check that follows covers only the members that are marked as within it. On 25 measured binding enthalpies of neutral ligands (mostly CO on transition metals, and amines and ethers on group 13), ωB97M-V is off by a mean of 13 kJ/mol (12%), and misses the marks that were set beforehand."], "members": [{"member": "InH3(CO) (Z = H)", "note": "It's within the check.", "ωB97M-V": 21.7, "PBE0-D3(BJ)": 25.8, "r²SCAN-D4": 29.0, "ωB97M(2)": 24.3, "CCSD(T)": 22.0}, {"member": "InMe3(CO) (Z = Me)", "note": "It's within the check.", "ωB97M-V": 15.9, "PBE0-D3(BJ)": 17.1, "r²SCAN-D4": 18.8, "ωB97M(2)": 16.9, "CCSD(T)": 16.1}, {"member": "InF3(CO) (Z = F)", "note": "It's within the check.", "ωB97M-V": 44.0, "PBE0-D3(BJ)": 45.6, "r²SCAN-D4": 48.0, "ωB97M(2)": 47.2, "CCSD(T)": 45.7}, {"member": "InCl3(CO) (Z = Cl)", "note": "It's within the check.", "ωB97M-V": 31.6, "PBE0-D3(BJ)": 33.1, "r²SCAN-D4": 35.1, "ωB97M(2)": 34.1, "CCSD(T)": 31.5}, {"member": "InBr3(CO) (Z = Br)", "note": "It's within the check.", "ωB97M-V": 26.7, "PBE0-D3(BJ)": 28.1, "r²SCAN-D4": 29.6, "ωB97M(2)": 28.8, "CCSD(T)": 26.8}], "agreement": {"margin": 4.0, "all methods": {"on_each_member's_sign": {"agree": 5, "disagree": 0}, "on_each_pair's_order": {"agree": 9, "disagree": 0, "too_close_to_tell": 1}}, "PBE0-D3(BJ) against ωB97M-V": {"on_each_member's_sign": {"agree": 5, "disagree": 0}, "on_each_pair's_order": {"agree": 9, "disagree": 0, "too_close_to_tell": 1}, "mean_difference": 1.96, "mean_absolute_difference_as_percent_of_the_mean_size": 7.0, "mean_absolute_difference_in_changes_between_members_as_percent_of_their_mean_size": 9.1}, "r²SCAN-D4 against ωB97M-V": {"on_each_member's_sign": {"agree": 5, "disagree": 0}, "on_each_pair's_order": {"agree": 9, "disagree": 0, "too_close_to_tell": 1}, "mean_difference": 4.12, "mean_absolute_difference_as_percent_of_the_mean_size": 14.7, "mean_absolute_difference_in_changes_between_members_as_percent_of_their_mean_size": 15.0}, "ωB97M(2) against ωB97M-V": {"on_each_member's_sign": {"agree": 5, "disagree": 0}, "on_each_pair's_order": {"agree": 10, "disagree": 0}, "mean_difference": 2.28, "mean_absolute_difference_as_percent_of_the_mean_size": 8.1, "mean_absolute_difference_in_changes_between_members_as_percent_of_their_mean_size": 7.4}, "CCSD(T) against ωB97M-V": {"on_each_member's_sign": {"agree": 5, "disagree": 0}, "on_each_pair's_order": {"agree": 10, "disagree": 0}, "mean_difference": 0.44, "mean_absolute_difference_as_percent_of_the_mean_size": 1.7, "mean_absolute_difference_in_changes_between_members_as_percent_of_their_mean_size": 5.7}}}, {"quantity": "the length of the bond that breaks, in Å", "methods_and_checks": ["Relaxed in PBE0-D3(BJ), in the DFT code. On 33 measured gas-phase bond lengths, PBE0-D3(BJ) is off by a mean of 0.009 Å (0.5%), and passes the marks that were set beforehand."], "members": [{"member": "InH3(CO) (Z = H)", "PBE0-D3(BJ)": 2.569}, {"member": "InMe3(CO) (Z = Me)", "PBE0-D3(BJ)": 2.736}, {"member": "InF3(CO) (Z = F)", "PBE0-D3(BJ)": 2.51}, {"member": "InCl3(CO) (Z = Cl)", "PBE0-D3(BJ)": 2.579}, {"member": "InBr3(CO) (Z = Br)", "PBE0-D3(BJ)": 2.613}]}]}